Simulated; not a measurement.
{"formula": "CmAtO5", "space_group": "C2/c", "property": "magnetic ground state among collinear orders", "method": {"name": "r²SCAN", "program": "dft", "known_error": "On compounds of Ce, Yb and the actinides in our tests, it told rightly whether a magnet has a net moment or is an antiferromagnet in 29 of 41, and gave moments to 30 of 43 that have no magnetic order."}, "notes": ["The moments are spins alone, and a site's is that within a sphere whose radius is about 0.4 of its atom's shortest bond.", "A label such as O2 counts that element's sites, in the structure's order.", "The values with spin–orbit coupling rest on a further run, with no atom moved and the spins started along c. All the others leave it out.", "Nearly all the compounds of At and Cm from which the hull is built are copies of like elements' compounds, so a missing competing phase is likelier than usual.", "Spin–orbit coupling, left out unless a result names it, is strong in At. In our r²SCAN tests it raised four astatides' formation energies by 0.2 eV per At atom, lowered KAtF₄'s by as much, and narrowed the astatides' gaps by up to 0.9 eV.", "A partly filled 5f shell has several states in r²SCAN, and a calculation can end in one that is up to 0.1 eV per atom above the lowest, with another gap and another ranking of the magnetic orders.", "The moments on curium are the spins alone, without the orbital moment, which opposes the spin and is usually as large or larger. The real moments on curium, and their order, may be quite different, or they may vanish.", "The fillings of the 5f orbitals in these states weren't compared, so some of the difference between them may not be a coupling of the spins.", "r²SCAN can choose the wrong magnetic order in a metal."], "caution": "Some of these results are doubtful; see the notes after them.", "values": {"magnetic_order": "antiferromagnetic", "kind_of_order_is_decided_in_this_method": true, "net_moment_μB_per_formula_unit": 0.0, "site_moments_μB": {"Cm": [6.02, -6.02], "O2": [0.08, -0.08], "O3": [0.06, -0.06]}, "with_spin_orbit": {"sizes_of_spin_moments_μB": {"Cm": 5.77}}, "without_it_on_the_same_k_points": {"sizes_of_spin_moments_μB": {"Cm": 6.02}}, "list_of_orders": [{"order": "the ground state's order (spins opposed in none of the Cm–Cm pairs at 4.01 Å and all at 5.40 Å)", "energy_meV_per_magnetic_atom": -49}, {"order": "spins opposed in half of the Cm–Cm pairs at 4.01 Å and half at 5.40 Å", "energy_meV_per_magnetic_atom": -44}, {"order": "spins opposed in half of the Cm–Cm pairs at 4.01 Å and none at 5.40 Å", "energy_meV_per_magnetic_atom": -41}, {"order": "spins opposed in none of the Cm–Cm pairs at 4.01 Å and half at 5.40 Å", "energy_meV_per_magnetic_atom": -36}, {"order": "spins opposed in all of the Cm–Cm pairs at 4.01 Å and all at 5.40 Å", "energy_meV_per_magnetic_atom": -35}, {"order": "parallel spins", "energy_meV_per_magnetic_atom": 0}]}, "structure": {"cell": {"a": 9.184, "b": 6.638, "c": 7.965, "beta": 115.75}, "sites": [["Cm", "4e", 0, 0.463, 0.25], ["At", "4a", 0, 0, 0], ["O", "4e", 0, 0.0889, 0.25], ["O", "8f", 0.0075, 0.3001, 0.9709], ["O", "8f", 0.237, 0.0126, 0.6211]], "relaxed_in": "r²SCAN", "starting_structure": "a guess, made by putting other elements into another crystal's structure, with its cell estimated from like compounds, by learned potentials and a fit to DFT's volumes"}, "ground_state": {"method": "r²SCAN", "program": "dft", "energy_above_hull_meV_per_atom": 140}, "notes_on_the_results": {"notes": ["By their coarse meshes of k-points, the list's energies can be several meV off.", "One compound that might be among its lowest competing phases, CmAt₃O₉ (structure by analogy, space group P2_1/c, with 52 atoms in its primitive cell), went uncalculated, so the energy above the hull may be too low.", "Spins are parallel out to 4.01 Å, and opposed in all of the Cm–Cm pairs at 5.39 Å and in all at 5.67 Å. The spins form alternating (100) layers, 4.1 Å apart.", "This is the lowest state found from ten collinear starts. The list's distances and energies, per Cm, are from rougher runs with fewer k-points, on the structure relaxed from parallel spins. With the two compared states relaxed and with the full k-points, this state lies 58 meV per Cm below parallel spins. The list leaves out further states, from −35 up.", "r²SCAN puts the filled 5f levels of curium too high and the empty ones too low, which can close a gap. Such salts are usually insulators, so the real crystal may well have a gap.", "Spin–orbit coupling takes the ground state's density of states at the Fermi level from 0.04 to 0.00 per eV per atom."]}}